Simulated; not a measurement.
{"formula": "Sc2OCl3", "space_group": "C2/m", "property": "Bader charges", "method": {"name": "r²SCAN+rVV10, with Bader's analysis of the density", "program": "our DFT code", "known_error": "In our tests on over 100 crystals, our DFT code's and VASP's mean charges of an element differed by 0.01 e in the median, and by about 0.3 e at most, in perchlorates, where our DFT code's match a calculation with all the electrons."}, "notes": ["Sites are numbered by element in the order of the structure's list, and are given only where an element's atoms differ by 0.05 e or more.", "A Bader charge is not an oxidation state: in a salt it's usually smaller, and in an alloy it also counts how the atoms share the space.", "Our own script averages the atoms' charges, and gives any maximum of the density on a bond between two like atoms of a non-metal or metalloid to those atoms."], "caution": "The crystal's structure or ground state is in some doubt; see the notes after the results.", "structure": {"cell": {"a": 15.367, "b": 3.583, "c": 9.934, "beta": 121.83}, "sites": [["Sc", "4i", 0.0784, 0, 0.455], ["Sc", "4i", 0.3665, 0, 0.2139], ["O", "4i", 0.0819, 0, 0.6691], ["Cl", "4i", 0.1663, 0, 0.0143], ["Cl", "4i", 0.2805, 0, 0.3864], ["Cl", "4i", 0.4567, 0, 0.7607]], "relaxed_in": "r²SCAN+rVV10", "starting_structure": "a calculated one from the Alexandria database"}, "values": {"mean_charges_e": {"Sc": 1.85, "O": -1.44, "Cl": -0.74}, "charges_of_unlike_sites_e": {"Sc1": 1.75, "Sc2": 1.96}, "mean_basin_volumes_Å3": {"Sc": 10.4, "O": 12.9, "Cl": 27.3}, "electrons_outside_the_atoms_per_formula_unit": 0.03}, "ground_state": {"method": "r²SCAN+rVV10", "program": "our DFT code", "energy_above_hull_meV_per_atom": 15, "magnetic_order": "none"}, "notes_on_the_results": {"notes": ["The density has maxima away from the nuclei, whose 0.03 electrons per formula unit belong to no atom.", "The remaining notes are on the crystal's structure and ground state.", "At its size, the gap in r²SCAN+rVV10 is typically 20 to 40% too narrow, by our tests, and can be under half the real one."]}, "run_times": {"this_property": ["Our DFT code, r²SCAN+rVV10 single point with Bader charges (12 atoms, 192 k-points): 13 s on 16 vCPUs (Intel Xeon)."]}}